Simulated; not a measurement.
{"formula": "Y2O2(CN2)", "space_group": "P6_3/mmc", "property": "refractive index and optical absorption", "method": {"name": "r²SCAN by independent particles, moved to HSE06's gap, without excitons, local fields, phonons or spin–orbit coupling", "program": "dft", "known_error": "In our tests on 54 crystals with direct gaps over 1.2 eV, it missed the refractive index measured below the gap by 3% on average, while Abbe numbers were about a quarter too high, and absorption near the edge was often only half the measured."}, "notes": ["Local fields, which are strong in a molecule or a molecular ion, would lower the index most along its bonds, and can halve the birefringence, though they hardly changed a carbonate's.", "The remaining notes are on the crystal's structure and ground state.", "The gap in r²SCAN is typically 20 to 30% too narrow, by our tests."], "values": {"refractive_index_at_long_wavelengths": 1.94, "electronic_permittivity": 3.77, "refractive_index_at_589_nm": 1.98, "refractive_index_at_589_nm_by_polarisation": {"across c": 1.85, "along c": 2.21}, "birefringence_at_long_wavelengths": 0.323, "birefringence_at_589_nm": 0.353, "abbe_number": 37, "onset_of_direct_absorption_at_1_per_μm_eV": 5.91, "onset_above_band_gap_eV": 0.72, "onset_of_direct_absorption_at_10_per_μm_eV": 6.08, "direct_absorption_at_589_nm_per_μm": 0, "efficiency_of_an_ideal_solar_cell_0.5_μm_thick_by_direct_absorption_percent": 0.0}, "structure": {"cell": {"a": 3.707, "c": 16.368}, "sites": [["Y", "4f", "1/3", "2/3", 0.0887], ["C", "2b", 0, 0, 0.25], ["O", "4f", "1/3", "2/3", 0.5516], ["N", "4e", 0, 0, 0.175]], "relaxed_in": "r²SCAN", "starting_structure": "a calculated one from the Materials Project"}, "ground_state": {"method": "r²SCAN", "program": "dft", "energy_above_hull_meV_per_atom": 0, "magnetic_order": "none"}, "notes_on_the_results": {"notes": ["Every transition is moved up by 0.83 eV, which makes the least direct gap 5.19 eV, as in HSE06. That is also its band gap, to within 0.02 eV.", "The transition across r²SCAN's least direct gap, at Γ, is forbidden or nearly so: its Kane energy 2|p|²/m is under 0.01 eV. The first transition at that point whose mean Kane energy is 1 eV or more lies 1.70 eV higher.", "Direct absorption that is under 1 per μm, but can still matter in a thick piece, begins at the least direct gap of 5.19 eV.", "Some polarisation reaches 1 per μm at 5.79 eV, and at 6.06 eV all of them do, a spread of 0.27 eV. By axis, it is first reached at 6.06 eV across c and 5.79 eV along c.", "Up to 12 eV, the mean ε₂, smoothed, has peaks of 5.6 at 7.0 eV, 6.3 at 8.4 eV, 4.3 at 9.5 eV and 5.5 at 10.2 eV.", "The onsets share the error of HSE06's gap. In our tests on crystals other than halides to which it gave 4 to 6 eV, HSE06 missed 14 measured band gaps by 0.4 eV on average, nearly always too narrow, and 28 edges of absorption by as much, either way."]}, "run_times": {"this_property": ["HSE06 single point with band energies (14 atoms, 50 k-points, bands at 2 k-points): 15 s on 16 vCPUs (AMD EPYC).", "r²SCAN single point with independent-particle optics, 2 runs (14 atoms, 128 k-points): 11 s (1 k-point for the optics, 45 empty bands) and 3.7 min (63 empty bands) on 4 vCPUs (Intel Xeon).", "Together these used 20 vCPU-minutes."]}}